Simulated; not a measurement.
{"formula": "Cu3Ga", "space_group": "I4/mmm", "property": "plasma frequency and Fermi velocity", "method": {"name": "r²SCAN", "program": "The DFT code and BoltzTraP2 26.3.1", "known_error": "In our tests on 28 metals, its plasma frequencies missed the measured ones by 13% in the median and were mostly too high, most of all in the magnets Fe and FeSn, at 1.7 and 2.6 times the measured."}, "notes": ["BoltzTraP2 interpolated the bands from 380 irreducible k-points. The sums over the Fermi surface are at 300 K, without spin–orbit coupling. The plasma frequency is Drude's, unscreened. All electrons are taken to have one mean free path λ, which isn't calculated. Correlations that make electrons heavier are left out."], "caution": "The crystal's structure or ground state is in some doubt; see the notes after the results.", "structure": {"cell": {"a": 3.655, "c": 7.267}, "sites": [["Cu", "2a", 0, 0, 0], ["Cu", "4d", 0, 0.5, 0.25], ["Ga", "2b", 0, 0, 0.5]], "relaxed_in": "r²SCAN", "starting_structure": "a calculated one from the Alexandria database"}, "values": {"plasma_frequency_eV": 9.28, "rms_fermi_velocity_1e5_m_per_s": 12.1, "resistivity_times_mean_free_path_1e-16_ohm_m2": 6.98, "lowest_plasma_frequency_eV": 9.28, "highest_plasma_frequency_eV": 9.29, "resistivity_times_mean_free_path_along_best_axis_1e-16_ohm_m2": 6.98, "resistivity_times_mean_free_path_along_worst_axis_1e-16_ohm_m2": 6.98}, "ground_state": {"method": "r²SCAN", "program": "dft", "energy_above_hull_meV_per_atom": 7, "magnetic_order": "none"}, "notes_on_the_results": {"notes": ["The plasma frequency is 9.29 eV in the ab plane and 9.28 along c, with a root mean square of 9.28. On their own k-mesh, these sums have 0.27 states per eV and atom at the Fermi level.", "The remaining notes are on the crystal's structure and ground state.", "The crystal lies 7 meV per atom above another structure of this formula, one built by analogy with a form of Cu₃Al, in space group Pmmn."]}, "run_times": {"this_property": ["r²SCAN single point with band energies, 3 runs (4 atoms, 972 k-points): from 11 s (bands at 320 k-points) to 14 s (bands at 153 k-points) on 4 vCPUs (AMD EPYC), summing to 38 s.", "BoltzTraP2, band interpolation and Boltzmann transport, 2 runs (4 atoms, 3 bands): 8 s (153 irreducible k-points) and 8 s (380 irreducible k-points) on 4 vCPUs (Intel Xeon).", "Together these used 3.6 vCPU-minutes."]}}